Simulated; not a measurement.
{"formula": "CsV2Cl8", "space_group": "C2/m", "property": "magnetic ground state among collinear orders", "method": {"name": "r²SCAN+U+rVV10 (U = 1 eV on V)", "program": "dft", "known_error": "On oxides and halides with a U in our tests, it told rightly whether a magnet has a net moment or is an antiferromagnet in 158 of 184, missed measured ordered moments by 0.3 μB on average, and gave an order to 10 of 11 that really have none. Its competing phases and elements may have used any of our builds. Put on one zero, their energies agreed within 0.13 meV per atom in nine of ten, but about one magnetic run in fifty ended in another state."}, "notes": ["The moments are spins alone, and a site's is that within a sphere whose radius is about 0.4 of its atom's shortest bond.", "The polarisation is averaged over about 0.1 eV."], "caution": "Some of these results are doubtful; see the notes after them.", "values": {"magnetic_order": "ferromagnetic", "kind_of_order_is_decided_in_this_method": false, "net_moment_μB_per_formula_unit": 3.0, "magnetisation_T": 0.1, "site_moments_μB": {"V": 1.32}, "spin_polarisation_at_fermi_level_percent": 100, "whole_band_gap_of_the_insulating_spin_eV": 4.39, "list_of_orders": [{"order": "parallel spins", "energy_meV_per_magnetic_atom": 0}, {"order": "spins opposed in none of the V–V pairs at 5.06 Å, none at 5.14 Å and all at 6.19 Å", "energy_meV_per_magnetic_atom": 3.7}, {"order": "spins opposed in none of the V–V pairs at 5.06 Å, all at 5.14 Å and all at 6.19 Å", "energy_meV_per_magnetic_atom": 5.1}, {"order": "spins opposed in all of the V–V pairs at 5.06 Å, none at 5.14 Å and all at 6.19 Å", "energy_meV_per_magnetic_atom": 6.5}]}, "structure": {"cell": {"a": 12.486, "b": 6.818, "c": 8.746, "beta": 111.86}, "sites": [["Cs", "2a", 0, 0, 0], ["V", "4i", 0.2141, 0, 0.6894], ["Cl", "4i", 0.1647, 0, 0.422], ["Cl", "4i", 0.4023, 0, 0.8049], ["Cl", "8j", 0.1456, 0.2537, 0.7742]], "relaxed_in": "r²SCAN+U+rVV10 (U = 1 eV on V)", "starting_structure": "a calculated one from the Alexandria database"}, "ground_state": {"method": "r²SCAN+U+rVV10", "program": "dft", "energy_above_hull_meV_per_atom": 93}, "notes_on_the_results": {"notes": ["By their coarse meshes of k-points, the list's energies can be several meV off.", "The magnetic order is undecided, since the lowest states are too close to rank with confidence. One of them has opposed spins and no net moment, and the values are for another.", "This is the lowest state found from 19 collinear starts. The list's distances and energies, per V, are from rougher runs with fewer k-points, on the structure relaxed from parallel spins. With the full k-points, and relaxed only where that promised a gain, the best other state lies 4.0 meV per V higher. The list leaves out further states, from +7.1 up.", "The electrons with a U may settle in several states, and this is the lowest that a search found in this cell.", "The ground state's Fermi level lies about 0.1 eV below a gap of about 1.5 eV, with 1 hole between them for every 11 atoms. It is a half-metal, with its gap in the minority spin.", "The crystal comes out as a metal with its U, which suits insulators: a U favours moments, and an order of charges or orbitals that would open a gap can be missed."]}}